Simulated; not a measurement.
{"formula": "BaIrAl9", "space_group": "P6_3/mmc", "property": "optical response and colour of a metal", "method": {"name": "r²SCAN", "program": "dft", "known_error": "In our tests on 21 metals, its reflectance near 633 nm missed the measured one by 4 percentage points in the median, but by 19 to 28 in copper, TiN and AuAl₂, and in an earlier test by 38 in VN."}, "notes": ["The spectrum is that of independent particles, without local fields or spin–orbit coupling. The free electrons' damping isn't calculated, but taken as 0.1 eV. The transitions between bands are smeared by 0.1 eV, and their lifetimes, which would smooth peaks and dips, are left out.", "A reflectance is a flat surface's at normal incidence, and the colour is that of its mirror reflection in daylight. They and ε are means over polarisations. The film is free-standing and has that mean ε, and the sunlight is AM1.5G. The sphere is far smaller than the wavelength, and a value for a range is a mean over photon energy. The dip is the lowest clear local minimum from 390 to 750 nm, and its place is only rough.", "The lowest plasmon is taken as the first energy at which ε₁ rises through zero with an ε₂ under 2, or under 5 if that zero is sharp. The strongest peak of energy loss can lie far higher. Over 8 eV ε₁ often grazes zero, so the plasmon can be many eV wide, and another zero could have counted. Its energy hasn't been tested against measurement."], "structure": {"cell": {"a": 7.577, "c": 8.392}, "sites": [["Ba", "2b", 0, 0, 0.25], ["Ir", "2c", "1/3", "2/3", 0.25], ["Al", "6h", 0.5268, 0.0536, 0.25], ["Al", "12k", 0.2104, 0.4208, 0.0117]], "relaxed_in": "r²SCAN", "starting_structure": "a guess, made by putting other elements into another crystal's structure, and relaxing or resizing it with learned potentials"}, "values": {"unscreened_plasma_energy_of_free_electrons_eV": 3.6, "polarisation_of_plasmon_and_onset": "none, as they are those of the mean ε", "lowest_plasmon_eV": 13.68, "interband_onset_eV": null, "reflectance_percent": {"450 nm": 62, "550 nm": 63, "633 nm": 62, "650 nm": 62}, "permittivity_at_633_nm": {"ε1": -3.0, "ε2": 31}, "dip_in_reflectance": {"wavelength_nm": 720, "reflectance_percent": 61}, "interband_ε2": {"0.5 eV": 52, "0.75 eV": 49, "1 eV": 47, "1.25 eV": 49, "1.5 eV": 35, "2 eV": 31, "3 eV": 19, "5 eV": 5.4}, "plasmonic_quality_−ε1/ε2_at_633_nm": 0.1, "colour_CIELAB": {"L*": 83, "a*": 0, "b*": 0, "C*": 1}, "sunlight_absorbed_by_an_opaque_piece_percent": 36, "daylight_through_a_10_nm_film_percent": 16, "width_of_hyperbolic_range_eV": 0.0, "absorption_of_a_small_sphere_in_water_um2_per_um3": {"400 to 700 nm": 11, "700 to 1350 nm": 3.6}, "mean_interband_ε2_from_800_to_2500_nm": 46}, "ground_state": {"method": "r²SCAN", "program": "dft", "energy_above_hull_meV_per_atom": 0, "magnetic_order": "none"}, "notes_on_the_results": {"notes": ["The free electrons' plasma energy is 3.60 eV (3.6 across c and 3.7 along c). The mean ε₁ first rises through zero at 0.68 eV, but with an ε₂ of 55 that is too damped to count as a plasmon. The lowest zero that is sharp, or has little loss, is the plasmon at 13.68 eV.", "The mean ε₂ of the transitions between bands is already over 1 at 0.3 eV, the lowest energy that is looked at, so no onset is given. A clear window, in which it stays under 1 just above the plasmon, is looked for only where the plasmon lies under 5 eV.", "At 633 nm, by axis, ε is −7.6 + 34i across c and 6.1 + 26i along c. Depending on the polarisation, it reflects 66% across c and 55% along c, a contrast of 11 points.", "The absorption of a small sphere of it in water has no strong, clear peak between 0.5 and 5 eV, but rises to 77 μm² per μm³ by 5 eV. The sphere's plasmon needs ε₁ near −3.5 and a small ε₂.", "From 1.19 eV to 2.81 eV, ε₁ is negative for one polarisation and positive for another, and that is the widest of several such stretches. But to count as hyperbolic it has to be larger in size than ε₂ in both, and no such range is 0.05 eV wide. Within that stretch it comes nearest at 1.97 eV, where ε is −8.0 + 34i across c and 6.1 + 26i along c."]}, "run_times": {"this_property": ["r²SCAN single point with independent-particle optics (22 atoms, 6×6×6 k-mesh, 141 empty bands, k·p interpolation between the k-points): 18 min on 16 vCPUs (AMD EPYC)."]}}